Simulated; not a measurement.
{"what": "The passage of one Sr atom through monolayer 1T-PtSe₂ with no defect.", "series": ["Metals through monolayer 1T-PtSe₂ with no defect (the metal changes)", "Sr through openings in monolayer 1T-PtSe₂ (the opening changes)", "Sr through sheets with no defect (the sheet changes)"], "method": "Plane-wave PAW DFT in our DFT code, with a smooth cutoff about 570 eV, Gaussian smearing of 0.01 eV, a dipole correction and a search for lower electronic states at each minimum and top. Structures, and every value that names no other method, are from r²SCAN+rVV10 on Γ alone, at its own lattice constant. The values of HSE06+rVV10, rev-vdW-DF2, RPBE are single points at those structures, and not their own minima or saddles. HSE06's rVV10 has our DFT code's own fitted damping. RPBE has no dispersion. Each value under energies includes the change that r²SCAN+rVV10 gave on a Γ-centred 3×3 k-mesh. The periodic cell is neutral, with one guest, and the sheet free-standing, with no substrate, metal film or field. Energies are static, with no zero-point or thermal terms, and with collinear spin and no spin–orbit coupling.", "search": "The learned potential PET-MAD-S 1.6 proposed the structures: it dropped the atom on up to ten spots of each face (or of one, where they're alike) and put it at 16 random places in the sheet, all within 2.4 Å of the cell's middle, and relaxed 10 ways through, of which 3 had their minima relaxed in DFT. The minima and tops given here were then relaxed in r²SCAN+rVV10, with every atom free and the cell fixed, the tops by a climbing elastic band. The atom was also dropped on any of the usual sites that those lacked in r²SCAN+rVV10 itself. The path is the lowest over all those hops, which may be joined through copies by symmetry. Hops that looked far lower than the highest weren't climbed. No path was tried on which the atom stays behind in place of one of the sheet's, so a lower route may exist.", "lab_check": "The barriers are unchecked, as we found no measured one for a metal's passage through a known opening. Against related measurements, mostly on supported sheets or bulk crystals, r²SCAN+rVV10 missed two of our marks. Taking a top under the free atom's energy plus 0.3 eV as passable, it gave 4 of 5 reported outcomes (3 of them inferred with DFT's help), but not the only one that was blocked, Au at bilayer silica. For K on graphene it gave a binding 46% (0.46 eV) stronger, and a height just over 7% lower, than those on graphite, against marks of 25% and 7%. It met our marks on 6 bond lengths in graphene's holes (1.2% off on average; 4 are EXAFS fits of N-doped carbon powders) and on adatoms' sites and magnetism (5 of 6 right, but not Co's site).", "known_errors": "The search can miss a lower path or minimum. A second one, with other random starts and twice the effort, moved 5 of 58 random cases' barriers by over 0.1 eV: one down by 0.4 eV (53%), and four up by 8 to 14%. Another learned potential led DFT to a barrier over 0.1 eV lower in 2 of 27 (by 4 to 5%), and to such a deeper minimum in 1 of 28 (by 7% of its binding). Cells about twice as large moved 10 barriers by 0.05 eV on average (1.5% of their mean, but 45% of the smallest), and their binding energies by up to 7%, though the cases that depend most on the k-mesh weren't among them. In 4 cases VASP, on the same structures, differed by up to 0.02 eV in the barrier (at most 8%) and up to 0.13 eV in the binding energy (29% of that one).", "definitions": "A minimum counts if the guest has pulled none of the sheet's atoms from its place, or else only where no other was found. A landing is the lowest such one that an atom dropped from that side relaxed into, which can lie within the sheet, or at which the proposed paths stopped at over 1.8 Å from the middle on that side, if the way from there has the same top. A barrier is the path's top over that landing, so it leaves out the energy to get away again afterwards. The binding energy is the free atom's and the empty sheet's, less that of the deepest minimum that counts, which needn't lie on the path. A height is over the sheet's middle plane, as that lies about the atom. The solid metal is fcc Sr.", "doubts": ["Some of these results are doubtful; see the notes after them."], "empty_sheet": {"cell": "Pt16Se32", "unstrained_lattice_constant_A": 3.684, "faces_are_alike": true, "widest_straight_channel_radius_to_the_nuclei_A": 1.22, "cell_moment_muB": {"r²SCAN+rVV10": 0.0, "HSE06+rVV10": 0.0, "rev-vdW-DF2": 0.0, "RPBE": 0.0}, "highest_filled_and_lowest_empty_level_from_the_upper_vacuum_eV": {"r²SCAN+rVV10": [-5.87, -4.3], "HSE06+rVV10": [-6.06, -4.14]}}, "free_atom_moment_muB": {"r²SCAN+rVV10": 0.0, "HSE06+rVV10": 0.0, "rev-vdW-DF2": 0.0, "RPBE": 0.0}, "energies": {"barrier_from_above_eV": {"r²SCAN+rVV10": 3.01, "HSE06+rVV10": 3.34, "rev-vdW-DF2": 2.47, "RPBE": 2.39}, "binding_energy_eV": {"r²SCAN+rVV10": 2.78, "HSE06+rVV10": 2.67, "rev-vdW-DF2": 2.24, "RPBE": 1.71}, "top_over_the_free_atom_eV": {"r²SCAN+rVV10": 0.23, "HSE06+rVV10": 0.67, "rev-vdW-DF2": 0.23, "RPBE": 0.68}, "deepest_minimum_over_the_solid_metal_eV": {"r²SCAN+rVV10": -0.8}, "top_over_the_solid_metal_eV": {"r²SCAN+rVV10": 2.21}}, "agreement": {"barrier_from_above": "The 4 functionals span 0.95 eV (32% of r²SCAN+rVV10's value), and agree on the sign.", "binding_energy": "The 4 functionals span 1.07 eV (38% of r²SCAN+rVV10's value), and agree on the sign.", "top_over_the_free_atom": "The 4 functionals span 0.45 eV (196% of r²SCAN+rVV10's value), and agree on the sign."}, "rates": {"about": "log₁₀ of the passages a second of an atom at the upper landing, by Arrhenius's law with an assumed, and not calculated, attempt frequency of 10¹³ per second. It leaves out getting away on the far side, and the atom's leaving by easier ways.", "at_100_C": {"r²SCAN+rVV10": -27.7, "HSE06+rVV10": -32.1, "rev-vdW-DF2": -20.4, "RPBE": -19.3, "spread_in_decades": 12.8}, "at_400_C": {"r²SCAN+rVV10": -9.5, "HSE06+rVV10": -12.0, "rev-vdW-DF2": -5.5, "RPBE": -4.9, "spread_in_decades": 7.1}}, "landing_from_above": {"height_A": 2.99, "nearest_neighbours_A": {"Se": [2.87, 2.93, 2.93], "Pt": [3.05]}, "guest_hirshfeld_moment_muB": 0.0, "guest_bader_charge_e": 1.5, "sheet_bonds_opened": ["Pt–Se from 2.51 to 3.40 Å"], "largest_move_of_a_sheet_atom_A": 0.82, "cell_moment_muB": {"r²SCAN+rVV10": 0.0, "HSE06+rVV10": 0.0, "rev-vdW-DF2": 0.0, "RPBE": 0.0}, "highest_filled_and_lowest_empty_level_from_the_upper_vacuum_eV": {"r²SCAN+rVV10": [-3.87, -3.38], "HSE06+rVV10": [-4.18, -3.25]}}, "top_of_the_path": {"height_A": -0.0, "nearest_neighbours_A": {"Pt": [2.76, 2.76, 3.22, 3.22], "Se": [2.96, 2.96, 3.25, 3.25, 3.3, 3.3]}, "guest_hirshfeld_moment_muB": 0.0, "guest_bader_charge_e": 1.42, "sheet_bonds_opened": ["Pt–Se from 2.51 to 5.16 Å", "Pt–Se from 2.51 to 3.67 Å", "Pt–Se from 2.51 to 5.16 Å", "Pt–Se from 2.51 to 3.67 Å"], "largest_move_of_a_sheet_atom_A": 1.52, "cell_moment_muB": {"r²SCAN+rVV10": 0.0, "HSE06+rVV10": 0.0, "rev-vdW-DF2": 0.0, "RPBE": 0.0}, "highest_filled_and_lowest_empty_level_from_the_upper_vacuum_eV": {"r²SCAN+rVV10": [-5.61, -5.13], "HSE06+rVV10": [-5.92, -5.15]}, "energy_of_bending_the_sheet_alone_eV": 6.71}, "path": {"about": "From above to below, in r²SCAN+rVV10, without the finer mesh. Energies count from the landing from above, and the images' include the smearing's entropy.", "steps": [{"minimum_eV": 0.0, "height_A": 2.99, "nearest_neighbours_A": {"Se": [2.87, 2.93, 2.93], "Pt": [3.05]}}, {"hop": "not climbed, as it looked far lower than the highest"}, {"minimum_eV": 0.18, "height_A": 3.29, "nearest_neighbours_A": {"Se": [2.88, 2.92, 2.93], "Pt": [3.28]}}, {"hop": "not climbed, as it looked far lower than the highest"}, {"minimum_eV": 0.35, "height_A": 1.15, "nearest_neighbours_A": {"Pt": [2.84], "Se": [2.86, 2.87, 2.89]}}, {"hop": "a copy of another by symmetry", "top_eV": 2.72, "images_height_A": [1.15, 2.66, 1.7, 1.13, -0.0, -1.15, -1.71, -2.54, -2.99], "images_eV": [0.35, 0.69, 1.15, 2.26, 2.72, 2.28, 1.27, 0.6, 0.0], "images_cell_moment_muB": [0, 0, 0, 0, 0, 0, 0, 0, 0]}, {"minimum_eV": 0.0, "height_A": -2.99, "nearest_neighbours_A": {"Se": [2.87, 2.93, 2.93], "Pt": [3.05]}}], "higher_paths_tops_eV": [2.79, 2.81]}, "structures": {"about": "Cartesian positions in Å, from r²SCAN+rVV10, of the guest and of 24 of the sheet's atoms about its way.", "cell": [[14.737, 0.0, 0.0], [-7.368, 12.763, 0.0], [0.0, 0.0, 17.0]], "empty": ["Pt -0.92 1.60 0.00", "Se 0.92 0.53 1.33", "Se -0.92 -0.53 -1.33", "Pt -2.76 4.79 0.00", "Se -0.92 3.72 1.33", "Se -2.76 2.66 -1.33", "Pt 0.92 -1.60 0.00", "Se 2.76 -2.66 1.33", "Se 0.92 -3.72 -1.33", "Pt 2.76 1.60 0.00", "Se 2.76 -0.53 -1.32", "Pt 0.92 4.79 0.00", "Se 2.76 3.72 1.33", "Se 0.92 2.66 -1.33", "Se -6.45 0.53 1.33", "Se -4.61 -2.66 1.32", "Pt -4.61 1.60 0.00", "Se -2.76 0.53 1.33", "Se -4.61 -0.53 -1.33", "Se -4.61 3.72 1.33", "Pt -0.92 -4.79 0.00", "Pt -2.76 -1.60 0.00", "Se -0.92 -2.66 1.33", "Se -2.76 -3.72 -1.33"], "landing_from_above": ["Sr -0.92 1.83 3.03", "Pt -0.92 1.51 0.00", "Se 0.94 0.43 1.26", "Se -0.92 -0.90 -1.59", "Pt -2.77 4.85 0.12", "Se -0.92 4.41 1.77", "Se -2.69 2.71 -1.19", "Pt 0.92 -1.67 -0.08", "Se 2.77 -2.67 1.29", "Se 0.91 -3.75 -1.42", "Pt 2.76 1.60 0.01", "Se 2.76 -0.53 -1.37", "Pt 0.92 4.85 0.13", "Se 2.77 3.71 1.37", "Se 0.84 2.71 -1.19", "Se -6.45 0.53 1.31", "Se -4.61 -2.67 1.29", "Pt -4.60 1.60 0.01", "Se -2.78 0.43 1.26", "Se -4.60 -0.53 -1.36", "Se -4.61 3.71 1.37", "Pt -0.92 -4.83 -0.07", "Pt -2.76 -1.67 -0.08", "Se -0.92 -2.71 1.24", "Se -2.75 -3.75 -1.41"], "top_of_the_path": ["Sr -1.84 0.00 0.00", "Pt -0.60 2.01 1.43", "Se 1.04 0.20 1.48", "Se -0.84 -1.47 -2.37", "Pt -2.78 4.92 0.15", "Se -1.02 4.33 1.78", "Se -2.95 2.84 -1.25", "Pt 0.87 -1.71 -0.27", "Se 2.68 -2.59 1.22", "Se 0.92 -3.87 -1.51", "Pt 2.74 1.52 0.15", "Se 2.74 -0.47 -1.39", "Pt 0.88 4.88 0.25", "Se 2.78 3.71 1.49", "Se 0.64 2.57 -0.67", "Se -6.43 0.47 1.39", "Se -4.32 -2.57 0.67", "Pt -4.56 1.71 0.27", "Se -2.85 1.46 2.37", "Se -4.73 -0.20 -1.48", "Se -4.61 3.87 1.51", "Pt -0.90 -4.92 -0.15", "Pt -3.09 -2.01 -1.43", "Se -0.73 -2.84 1.25", "Se -2.66 -4.33 -1.78"]}, "notes_on_the_results": {"doubts": ["The finer k-mesh moved r²SCAN+rVV10's barrier from 2.72 to 3.01 eV, so it probably depends on the cell's size too."]}, "run_times": ["relaxation with r²SCAN+rVV10 in our DFT code (3 atoms): 9 s on 8 vCPUs (AMD EPYC).", "starting structures, relaxed by the learned potential PET-MAD-S 1.6 (48 atoms): 30 s on 4 vCPUs (AMD EPYC).", "r²SCAN+rVV10 relaxations in our DFT code, with searches for lower electronic states, 16 runs (48 to 49 atoms): 60 to 1,093 s each on 16 vCPUs (AMD EPYC, AMD EPYC 9755, Intel Xeon).", "a search for resting places and paths, by the learned potential PET-MAD-S 1.6 (49 atoms): 881 s on 8 vCPUs (Intel Xeon).", "r²SCAN+rVV10 climbing elastic band in our DFT code, with a search for lower electronic states at its top, 5 runs (49 atoms): 995 to 3,794 s each on 16 vCPUs (AMD EPYC, Intel Xeon).", "single points in our DFT code, with searches for lower electronic states, by r²SCAN+rVV10, rev-vdW-DF2, RPBE, 4 runs (1 to 49 atoms): 103 to 637 s each on 16 vCPUs (AMD EPYC, AMD EPYC 9755).", "HSE06+rVV10 single point in our DFT code, started from r²SCAN+rVV10's, with searches for lower electronic states, 4 runs (1 to 49 atoms): 17 to 49 s each on one H100.", "single points in our DFT code, with searches for lower electronic states, by r²SCAN+rVV10 (48 atoms): 453 s on 16 vCPUs (Intel Xeon).", "r²SCAN+rVV10 relaxation of the solid metal in our DFT code (1 atoms): 65 s on 8 vCPUs (Intel Xeon)."]}